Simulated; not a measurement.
{"formula": "NbVCu2Si4", "space_group": "P4mm", "property": "optical response and colour of a metal", "method": {"name": "r²SCAN", "program": "dft", "known_error": "In our tests on 21 metals, its reflectance near 633 nm missed the measured one by 4 percentage points in the median, but by 19 to 28 in copper, TiN and AuAl₂, and in an earlier test by 38 in VN."}, "notes": ["The spectrum is that of independent particles, without local fields or spin–orbit coupling. The free electrons' damping isn't calculated, but taken as 0.1 eV. The transitions between bands are smeared by 0.1 eV, and their lifetimes, which would smooth peaks and dips, are left out.", "A reflectance is a flat surface's at normal incidence, and the colour is that of its mirror reflection in daylight. They and ε are means over polarisations. The film is free-standing and has that mean ε, and the sunlight is AM1.5G. The sphere is far smaller than the wavelength, and a value for a range is a mean over photon energy.", "r²SCAN puts the filled d bands of Cu too high, so any transitions from them begin too low, in a true metal by some tenths of an eV.", "The lowest plasmon is taken as the first energy at which ε₁ rises through zero with an ε₂ under 2, or under 5 if that zero is sharp. The strongest peak of energy loss can lie far higher. Over 8 eV ε₁ often grazes zero, so the plasmon can be many eV wide, and another zero could have counted. Its energy hasn't been tested against measurement."], "structure": {"cell": {"a": 3.526, "c": 8.526}, "sites": [["Nb", "1a", 0, 0, 0], ["V", "1b", 0.5, 0.5, 0.4483], ["Cu", "2c", 0.5, 0, 0.7126], ["Si", "1a", 0, 0, 0.5232], ["Si", "1b", 0.5, 0.5, 0.9028], ["Si", "2c", 0.5, 0, 0.2328]], "relaxed_in": "r²SCAN", "starting_structure": "a calculated one from the Open Quantum Materials Database"}, "values": {"unscreened_plasma_energy_of_free_electrons_eV": 1.82, "least_unscreened_plasma_energy_over_polarisations_eV": 1.7, "polarisation_of_plasmon_and_onset": "along c", "lowest_plasmon_eV": 19.91, "interband_onset_eV": null, "reflectance_percent": {"450 nm": 48, "550 nm": 55, "633 nm": 56, "650 nm": 55}, "permittivity_at_633_nm": {"ε1": 17, "ε2": 30}, "interband_ε2": {"0.5 eV": 12, "0.75 eV": 24, "1 eV": 29, "1.25 eV": 23, "1.5 eV": 21, "2 eV": 31, "3 eV": 21, "5 eV": 15}, "colour_CIELAB": {"L*": 79, "a*": -1, "b*": 5, "C*": 5}, "sunlight_absorbed_by_an_opaque_piece_percent": 47, "daylight_through_a_10_nm_film_percent": 16, "width_of_hyperbolic_range_eV": 0.0, "absorption_of_a_small_sphere_in_water_um2_per_um3": {"400 to 700 nm": 9.3, "700 to 1350 nm": 2.9}, "mean_interband_ε2_from_800_to_2500_nm": 23}, "ground_state": {"method": "r²SCAN", "program": "dft", "energy_above_hull_meV_per_atom": 22, "magnetic_order": "none"}, "notes_on_the_results": {"notes": ["The free electrons' plasma energy is 1.82 eV (1.7 across c and 2.0 along c). The plasmon is given for light polarised along c, where the crystal conducts best. That polarisation's ε₁ first rises through zero at 0.32 eV, but with an ε₂ of 20 that is too damped to count as a plasmon. The lowest zero that is sharp, or has little loss, is the plasmon at 19.91 eV.", "Up to 8 eV, the mean ε₂ of the transitions between bands has local peaks of 29 at 1.0 eV and 31 at 2.0 eV. For light polarised along c, the ε₂ of the transitions between bands is already over 1 at 0.3 eV, the lowest energy that is looked at, so no onset is given. A clear window, in which it stays under 1 just above the plasmon, is looked for only where the plasmon lies under 5 eV.", "The absorption of a small sphere of it in water has no strong, clear peak between 0.5 and 5 eV, but rises to 33 μm² per μm³ by 5 eV. The sphere's plasmon needs ε₁ near −3.5 and a small ε₂.", "From 5.10 eV to 5.76 eV, ε₁ is negative for one polarisation and positive for another, and that is the widest of several such stretches. But to count as hyperbolic it has to be larger in size than ε₂ in both, and no such range is 0.05 eV wide. Within that stretch it comes nearest at 5.37 eV, where ε is −0.99 + 16i across c and 0.84 + 14i along c."]}, "run_times": {"this_property": ["r²SCAN single point with independent-particle optics (8 atoms, 576 k-points, 85 bands, k·p interpolation between the k-points): 61 s on 4 vCPUs (AMD EPYC)."]}}